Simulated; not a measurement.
{"material": "amorphous Si₅₅La₂₆Zr₁₉ oxynitride with 35% N", "nominal_atomic_percent": {"La": 10.03, "N": 21.49, "O": 39.92, "Si": 21.22, "Zr": 7.33}, "how_its_cells_were_made": "The learned potential PET-MAD-S 1.6 cooled 6 melts of about 99 atoms (starting temperature 3700 to 4300 K) at 82 to 94 K/ps, with its pressure corrected to DFT's, to 45% of their starting temperature, and then to 300 K in a few ps. VASP, in r²SCAN+rVV10 without spin, then relaxed each glass's atoms and volume at 0 K. Springs kept the hot anions from pairing. So fast a quench leaves more disorder than a real glass has, and the composition may really crystallise or unmix.", "cell": "Number 4 of 6. One cell's values scatter about the glass's.", "atoms_in_the_cell": {"La": 10, "N": 22, "O": 40, "Si": 22, "Zr": 7}, "structure": {"method": "A learned potential's quench, last relaxed in r²SCAN+rVV10 by our DFT code.", "cubic_cell_side_angstrom": 11.111, "positions_angstrom": {"La": [[10.21, 3.01, 4.5], [3.86, 4.69, 1.51], [0.83, 1.97, 10.59], [6.35, 1.89, 6.03], [1.23, 5.82, 9.91], [10.86, 10.36, 2.33], [9.27, 6.51, 7.44], [5.58, 9.09, 6.25], [9.15, 10.96, 7.28], [1.69, 0.85, 6.05]], "N": [[1.72, 3.48, 2.58], [11.1, 4.66, 7.3], [5.31, 3.5, 7.38], [0.36, 1.15, 3.73], [1.53, 3.45, 5.35], [7.79, 4.94, 8.57], [4.22, 6.57, 10.76], [7.46, 1.29, 7.98], [4.02, 4.43, 4.27], [5.59, 3.69, 9.97], [9.75, 0.58, 0.39], [5.33, 10.77, 8.73], [8.27, 7.29, 2.44], [7.57, 5.08, 0.59], [7.01, 10.09, 2.66], [1.83, 0.87, 1.34], [4.39, 10.89, 2.02], [3.1, 1.71, 3.79], [3.01, 10.32, 10.56], [2.76, 7.45, 8.45], [6.81, 0.09, 0.15], [7.76, 2.54, 10.94]], "O": [[8.24, 1.35, 2.35], [11.01, 9.42, 11.01], [2.58, 10.6, 8.07], [7.5, 9.19, 7.54], [10.66, 5.11, 3.03], [10.54, 1.96, 6.7], [8.79, 9.9, 9.58], [4.97, 5.71, 8.35], [0.0, 11.07, 9.18], [9.34, 9.13, 3.68], [0.01, 10.35, 6.0], [6.96, 8.35, 4.68], [10.56, 7.75, 5.58], [4.13, 7.19, 6.12], [1.66, 7.82, 11.01], [4.46, 10.94, 5.03], [10.21, 2.99, 9.23], [5.93, 1.3, 3.57], [2.57, 3.95, 10.49], [5.56, 8.88, 0.57], [5.47, 8.08, 8.81], [1.56, 5.88, 1.38], [2.81, 4.65, 7.41], [10.07, 6.06, 9.66], [1.47, 2.47, 8.23], [5.71, 6.57, 1.89], [8.02, 0.44, 4.9], [6.53, 5.63, 5.78], [3.83, 1.53, 9.41], [7.92, 3.41, 5.18], [5.55, 3.29, 1.5], [7.21, 4.97, 3.25], [2.01, 9.46, 1.83], [10.98, 4.05, 0.56], [3.43, 7.49, 1.96], [9.04, 5.74, 5.04], [1.98, 8.74, 6.07], [1.72, 6.26, 5.95], [0.1, 8.48, 7.94], [0.5, 7.79, 2.58]], "Si": [[7.27, 6.0, 1.98], [6.17, 4.51, 8.56], [2.64, 7.39, 6.73], [1.65, 1.69, 2.78], [4.42, 0.6, 3.59], [0.37, 8.83, 6.36], [1.81, 7.75, 1.55], [11.04, 3.04, 7.83], [5.91, 10.32, 1.34], [2.71, 3.43, 4.14], [4.72, 7.48, 0.94], [8.17, 1.13, 0.68], [6.58, 3.68, 0.34], [1.45, 4.72, 6.45], [7.78, 8.69, 3.35], [0.61, 4.64, 1.89], [3.72, 11.0, 9.17], [2.88, 10.67, 1.12], [7.38, 0.48, 3.43], [7.62, 4.96, 4.8], [4.31, 7.01, 9.16], [10.05, 10.53, 10.33]], "Zr": [[8.98, 4.49, 10.19], [6.73, 9.51, 9.43], [1.42, 9.28, 9.52], [10.05, 7.06, 3.67], [4.62, 5.14, 6.05], [6.27, 1.54, 9.5], [3.6, 3.42, 8.86]]}}, "density": {"method": "The volume that VASP's r²SCAN+rVV10 gave after the learned potential's quench.", "known_error": "It was 4% from the measured density (root mean square) in 45 oxide glasses and dense films.", "g_per_cm3": 4.35}, "thermal_conductivity": {"method": "Calculated by the harmonic theory of Allen and Feldman, in r²SCAN+rVV10 without spin, by our plane-wave PAW DFT code. That relaxed the cell's atoms again at its volume, to 0.003 eV/Å, and found its force constants by perturbation theory, at 500 eV and Γ. They were interpolated to 4×4×4 wavevectors, with the long-ranged forces of the Born charges. A mode's diffusivity sums its couplings to the others by the heat flux, and we gave that sum's delta function a Gaussian's standard deviation of 1.3 meV, which is four spacings of the lower half of the modes. The modes have Bose–Einstein statistics, and the structure is frozen at every temperature. Anharmonicity, the long free paths of sound waves, any electrons' heat and a film's interfaces are left out.", "known_error": "It usually reads low, and it failed its check on films. For about 55 bulk oxide glasses at room temperature, it gave a median 0.8 of the measured value, and 0.65 to 1.1 for eight in ten. About a quarter of those were measured as diffusivities, which we multiplied by our own heat capacities. For 19 oxide and nitride films the median was 0.8 too, but that range was 0.5 to 1.6, and it predicted the changes between one laboratory's films no better than assuming none. In–Zn and In–Ga–Zn oxides read 0.45 to 0.75, and no oxide of Hf or Zr could be checked. Other temperatures are nearly unchecked, and the cold values can be much lower still, as Si₃N₄'s was at 100 K.", "at_300_k_w_per_m_k": 0.706, "along_x_y_and_z_at_300_k_w_per_m_k": [0.725, 0.752, 0.64], "by_temperature_w_per_m_k": {"100 K": 0.342, "150 K": 0.478, "200 K": 0.577, "250 K": 0.651, "300 K": 0.706, "400 K": 0.78, "500 K": 0.825, "600 K": 0.854}}, "dielectric_response": {"method": "Perturbation theory in r²SCAN+rVV10 by our DFT code, on a shifted 2×2×2 mesh, with the ions' part from the harmonic modes at Γ. One soft mode can dominate that part in a cell.", "known_error": "These weren't themselves checked against measurements. In 356 oxide cells both constants were a median 2% above those of a method in VASP, whose static constant erred by about 25% against measured oxides. That one was 1.6 to 1.8 times too high for five of nine films with much La or Zr, and only 0.4 to 0.6 of the four highest measured constants, those of Nb₂O₅, SrTa₂O₆, LaLuO₃ and a bismuth borate.", "electronic_dielectric_constant": 3.89, "static_dielectric_constant": 14.3, "mean_born_charges_e": {"La": 4.05, "N": -2.54, "O": -2.19, "Si": 3.27, "Zr": 4.45}}, "run_times": ["r²SCAN+rVV10 relaxation, perturbation theory with a field and Allen–Feldman sums in our DFT code (101 atoms): 529 s on 16 vCPUs (AMD EPYC)."]}